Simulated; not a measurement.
{"formula": "Y3PdSi3", "space_group": "Imm2", "property": "Bader charges", "method": {"name": "r²SCAN, with Bader's analysis of the density", "program": "our DFT code", "known_error": "In our tests on over 100 crystals, our DFT code's and VASP's mean charges of an element differed by 0.01 e in the median, and by about 0.3 e at most, in perchlorates, where our DFT code's match a calculation with all the electrons."}, "notes": ["Sites are numbered by element in the order of the structure's list, and are given only where an element's atoms differ by 0.05 e or more.", "A Bader charge is not an oxidation state: in a salt it's usually smaller, and in an alloy it also counts how the atoms share the space.", "Our own script averages the atoms' charges, and gives any maximum of the density on a bond between two like atoms of a non-metal or metalloid to those atoms.", "Electrons between the atoms, as in an electride, count as an atom's unless the density has a maximum there."], "caution": "The crystal's structure or ground state is in some doubt; see the notes after the results.", "values": {"mean_charges_e": {"Y": 1.63, "Pd": -1.45, "Si": -1.15}, "charges_of_unlike_sites_e": {"Y1": 1.62, "Y2": 1.54, "Y3": 1.75, "Si1": -1.28, "Si2": -1.39, "Si3": -0.78}, "mean_basin_volumes_Å3": {"Y": 16.4, "Pd": 24.1, "Si": 25.1}}, "structure": {"cell": {"a": 3.942, "b": 4.206, "c": 17.928}, "sites": [["Y", "2a", 0, 0, 0], ["Y", "2a", 0, 0, 0.3688], ["Y", "2b", 0, 0.5, 0.6863], ["Pd", "2b", 0, 0.5, 0.1195], ["Si", "2a", 0, 0, 0.5374], ["Si", "2a", 0, 0, 0.8309], ["Si", "2b", 0, 0.5, 0.2496]], "relaxed_in": "r²SCAN", "starting_structure": "a guess, made by putting other elements into a known structure and scaling its cell"}, "ground_state": {"method": "r²SCAN", "program": "our DFT code", "energy_above_hull_meV_per_atom": 62, "magnetic_order": "ferromagnetic", "kind_of_order_is_decided_in_this_method": false}, "notes_on_the_results": {"notes": ["The remaining notes are on the crystal's structure and ground state.", "The crystal lies 62 meV per atom above another structure of this formula, one from Alexandria in space group C2/m.", "The magnetic order is undecided, since the lowest states are too close to rank with confidence. DFT often gives a metal weak moments that the real one lacks, so this one's may not be real."]}, "run_times": {"this_property": ["Our DFT code, r²SCAN single point with Bader charges (7 atoms, 640 k-points, spin-polarised): 24 s on 16 vCPUs (AMD EPYC)."]}}